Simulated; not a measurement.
{"formula": "CsOH", "space_group": "Pnma", "property": "Seebeck coefficient against doping and temperature", "of": {"carriers": "holes"}, "method": {"name": "Boltzmann equation at a constant relaxation time, on HSE06's bands with spin–orbit coupling", "program": "The DFT code and BoltzTraP2 26.3.1", "known_error": "In our only tests with gaps over 1 eV in r²SCAN, on three oxides and TiCoSb, whose gaps reach 2.2 eV, it fell short of all 14 measured coefficients, typically by a third. Our tests had bands that were fitted to HSE06's levels at fewer k-points. Our checks add no k-points between the lines that a note describes, so a value can occasionally be off by several times what they show, above all where many bands cross near an edge, as in a supercell."}, "notes": ["Each mass is that of one parabolic band with as many holes and the same conductivity or Seebeck coefficient.", "The values without an axis are for grains of all orientations side by side.", "While one sign of carrier conducts, the coefficient depends on how the relaxation time changes with energy, and not on its length. The second set of values has scattering in proportion to the density of states, which in doped crystals missed measurements by more, nearly always falling short, and sometimes had the wrong sign.", "Doping only moves the Fermi level in the static crystal's bands, which is crude at 10²¹ per cm³. Phonon drag and polarons are left out, and whether the crystal can be so doped or so heated isn't calculated.", "The remaining notes are on the crystal's structure and ground state.", "The gap in r²SCAN is typically 20 to 30% too narrow, by our tests."], "caution": "Some of these results are doubtful; see the notes after them.", "structure": {"cell": {"a": 4.502, "b": 4.332, "c": 11.414}, "sites": [["Cs", "4c", 0.2466, 0.25, 0.1117], ["O", "4c", 0.222, 0.25, 0.844], ["H", "4c", 0.377, 0.25, 0.7849]], "relaxed_in": "r²SCAN", "starting_structure": "a calculated one from the Materials Cloud three-dimensional crystals database, as copied in the data set Massive Atomic Diversity"}, "values": {"net_doping_per_cm3": [1e+18, 1e+19, 1e+20, 1e+21], "seebeck_coefficient_microvolt_per_K": {"300 K": [806, 608, 411, 223], "600 K": [875, 677, 478, 280], "900 K": [904, 705, 507, 308]}, "seebeck_coefficient_with_scattering_by_density_of_states_microvolt_per_K": {"300 K": [723, 525, 330, 162], "600 K": [839, 640, 443, 251], "900 K": [880, 682, 483, 286]}, "seebeck_coefficient_by_axis_microvolt_per_K": {"a": {"300 K": [806, 608, 410, 221], "600 K": [871, 672, 474, 276], "900 K": [898, 700, 502, 303]}, "b": {"300 K": [812, 614, 417, 228], "600 K": [879, 681, 482, 284], "900 K": [906, 708, 510, 311]}, "c": {"300 K": [750, 552, 358, 194], "600 K": [887, 688, 491, 300], "900 K": [936, 737, 539, 342]}}, "conductivity_over_relaxation_time_1e18_per_ohm_m_s": {"300 K": [0.007, 0.07, 0.69, 6.7], "600 K": [0.0057, 0.057, 0.57, 5.6], "900 K": [0.0048, 0.048, 0.48, 4.7]}, "conductivity_over_relaxation_time_by_axis_1e18_per_ohm_m_s": {"a": {"300 K": [0.011, 0.11, 1.1, 11], "600 K": [0.0089, 0.089, 0.89, 8.7], "900 K": [0.0073, 0.073, 0.72, 7.1]}, "b": {"300 K": [0.0089, 0.089, 0.89, 8.7], "600 K": [0.0077, 0.077, 0.77, 7.6], "900 K": [0.0065, 0.065, 0.65, 6.4]}, "c": {"300 K": [0.00092, 0.0091, 0.088, 0.7], "600 K": [0.00064, 0.0064, 0.064, 0.62], "900 K": [0.0006, 0.006, 0.06, 0.59]}}, "fermi_level_below_the_valence_band_top_eV": {"300 K": [-0.17, -0.11, -0.05, 0.02], "600 K": [-0.41, -0.29, -0.17, -0.04], "900 K": [-0.66, -0.48, -0.3, -0.12]}, "conductivity_mass_in_electron_masses": {"300 K": [4.1, 4.1, 4.1, 4.2], "600 K": [4.9, 4.9, 4.9, 5.0], "900 K": [5.9, 5.9, 5.9, 6.0]}, "seebeck_mass_in_electron_masses": {"300 K": [11, 11, 11, 12], "600 K": [9.6, 9.6, 9.6, 9.4], "900 K": [8.0, 8.0, 8.0, 7.8]}, "highest_power_factor_over_relaxation_time_1e10_W_per_m_K2_s": {"300 K": 33, "600 K": 44, "900 K": 44}, "doping_at_that_power_factor_per_cm3": {"300 K": 1e+21, "600 K": 1e+21, "900 K": 1e+21}, "seebeck_coefficient_at_that_power_factor_microvolt_per_K": {"300 K": 223, "600 K": 280, "900 K": 308}, "gap_of_these_bands_eV": 5.4}, "ground_state": {"method": "r²SCAN", "program": "dft", "energy_above_hull_meV_per_atom": 0, "magnetic_order": "none"}, "notes_on_the_results": {"notes": ["HSE06's levels were calculated at every k-point. A rough fit to them, from r²SCAN's bands, served only to choose the first of those k-points.", "The bands have a gap of 5.40 eV, against a gap of 4.52 eV in r²SCAN with spin–orbit coupling.", "Within 0.3 eV of their top, the valence bands have maxima at the zone-boundary point k = (0.5, 0.5, 0.5) (one valley, shared by 2 bands), at Γ (one valley, 0.03 eV lower), at the zone-boundary point k = (0.5, 0.5, 0) (one valley, shared by 2 bands, 0.04 eV lower), at the zone-boundary point k = (0, 0, 0.5) (one valley, 0.04 eV lower) and further off at other points. Here k is in the reciprocal axes of the conventional cell. Valleys with a barrier of under 15 meV between them count as one. Where two bands cross, the interpolation can make the crossing look like a valley.", "The sums count the calculated bands' states within 1.2 eV of the band edges, with BoltzTraP2's limit on the Fermi function's argument (fd._FD_XMAX) set to 60. For the second set, our script finds the mean squared velocity at each energy in bins of 0.005 meV, on up to eight randomly shifted k-meshes.", "BoltzTraP2 interpolated the bands from 747 k-points that symmetry leaves distinct, and misses further points near the edges by about 1 meV. The crystal's lattice planes lie up to 11.4 Å apart, so each k-point near a band edge was put on a line of 16 across the zone, at right angles to those planes. As a check, the sums were repeated with lines of half as many, and with a Fourier series that is smoother from one line to the next, each time with other random shifts. That changes the given tables of Seebeck coefficients and conductivities by 4% or less, with a coefficient's size taken as at least 86 μV/K and at most 500.", "The highest power factor is sought among the dopings of 10¹⁷ to 10²¹ per cm³ that give the coefficient the carriers' own sign, and leave the Fermi level within 0.5 eV of the gap. At 300, 600 and 900 K it is still rising at one of those limits."]}, "run_times": {"this_property": ["r²SCAN+SOC single point with band energies, 4 runs (12 atoms, 48 k-points): from 7 s (bands at 12 k-points) to 20 s (bands at 137 k-points) on 16 vCPUs (AMD EPYC), summing to 44 s.", "r²SCAN+SOC single point with band energies (12 atoms, 48 k-points, bands at 1 k-point): 19 s on 4 vCPUs (Intel Xeon).", "Gaussian-process model of a hybrid's correction to the bands, 4 runs: 1 to 3 s each on 4 vCPUs (AMD EPYC), summing to 9 s.", "HSE06+SOC single point with band energies, 3 runs (12 atoms, 24 k-points, light settings): from 59 s (bands at 28 k-points) to 65 s (bands at 20 k-points) on 16 vCPUs (AMD EPYC), summing to 3.1 min.", "HSE06+SOC single point with band energies, 5 runs (12 atoms, 24 k-points, light settings): from 50 s (bands at 6 k-points) to 31 min (bands at 199 k-points) on 16 vCPUs (Intel Xeon), summing to 73 min.", "BoltzTraP2, band interpolation and Boltzmann transport, 3 runs (12 atoms, 12 bands): from 16 s (407 irreducible k-points) to 27 s (747 irreducible k-points) on 4 vCPUs (AMD EPYC), summing to 68 s.", "BoltzTraP2, band interpolation and search for valleys (12 atoms, 12 bands, 178 irreducible k-points): 3 s on 4 vCPUs (AMD EPYC).", "Together these used 20 vCPU-hours."]}}